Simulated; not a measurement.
{"formula": "Cu2ZnGeS4", "space_group": "I-4", "property": "point defect", "of": {"defect": "N on S's site"}, "method": {"name": "DD-RSH-CAM supercell at one k-point, with the atoms held where r²SCAN left them after a search in PBEsol, and corrected for its size", "program": "VASP 6.6.1, with our DFT code for the band gap and the permittivities, and pydefect 0.10.1 for the correction", "known_error": "Four deep acceptors' levels were 0.4 to 1.2 eV deeper than measured."}, "notes": ["Charges from +1 to −1 were calculated, in a supercell of 48 atoms whose images lie 9.9 Å apart. There, at one mean-value k-point, away from Γ, VASP relaxed eight defect structures with PBEsol, and then, with r²SCAN, the best at each charge that the defect held. A relaxation stops, often at its first step in the second functional, once it is predicted to gain under 4 meV more in the first or 8 meV in the second, and that gain is counted. One that runs out of steps may have up to 50 meV left. The size correction (after Kumagai and Oba) uses a static permittivity of 10.3 to 10.7 by axis.", "Only the nearest neighbours are listed, so longer bonds may be left out.", "The remaining notes are on the crystal's structure and ground state.", "r²SCAN puts Cu's and Ag's filled d levels too high, so such a compound's gap is typically 0.6 to 1.1 eV too narrow, and can close."], "caution": "Some of these results are doubtful; see the notes after them.", "values": {"host_band_gap_eV": 2.42, "stable_charges": [0, -1], "transition_levels": [{"charges": "0/-1", "above_valence_band_eV": 1.16, "below_conduction_band_eV": 1.26}]}, "structure": {"cell": {"a": 5.308, "c": 10.526}, "sites": [["Cu", "2a", 0, 0, 0], ["Cu", "2c", 0, 0.5, 0.25], ["Zn", "2b", 0, 0, 0.5], ["Ge", "2d", 0, 0.5, 0.75], ["S", "8g", 0.2423, 0.2501, 0.8729]], "relaxed_in": "r²SCAN", "starting_structure": "a calculated one from the Materials Cloud three-dimensional crystals database, as copied in the data set Massive Atomic Diversity"}, "ground_state": {"method": "r²SCAN", "program": "our DFT code", "energy_above_hull_meV_per_atom": 0, "magnetic_order": "none"}, "notes_on_the_results": {"notes": ["VASP then ran DD-RSH-CAM on two of the defect's structures and on the perfect cell, with the atoms held. Those are the states that were stable in r²SCAN or might become so, and the hybrid hasn't tested any other charge. The valence-band top is the perfect cell's highest level, moved by r²SCAN's step from its k-point to the true top, and the gap of 2.4 eV is DD-RSH-CAM's by our DFT code. DD-RSH-CAM's share of exact exchange falls from 100% at short range to 12% at long range, which is the inverse of the crystal's electronic permittivity, and is half way between at 0.4 Å. In our tests DD-RSH-CAM gives Cu₂O its measured gap, but makes those of CuCl, CuBr and CuI 0.5 to 0.8 eV too wide.", "As the Fermi level rises through the gap, the defect's charge goes from 0 to −1. (0/−1) lies 1.16 eV above the valence-band top and 1.26 eV below the conduction-band bottom. No positive state was found to be stable in the gap.", "Counting from the valence-band top, the study from r²SCAN's energies, in HSE06's gap of 1.9 eV, has (0/−1) at 0.10 eV. That puts (0/−1) 1.81 eV below HSE06's conduction-band bottom.", "At a charge of −1, it has 1 Ge at 1.83 Å, 1 Zn at 1.96 Å and 2 Cu at 1.98 to 2.01 Å, where S had 1 Ge at 2.26 Å, 2 Cu at 2.29 Å and 1 Zn at 2.33 Å. At a charge of 0, with one unpaired electron and 86% of the atoms' spin on one Cu, it has 1 Ge at 1.85 Å, 2 Cu at 1.98 Å and 1 Zn at 1.97 Å, where S had 1 Ge at 2.26 Å, 2 Cu at 2.29 Å and 1 Zn at 2.33 Å.", "At a charge of 0, DD-RSH-CAM leaves a force of 1.4 eV/Å, net of any in the perfect cell, on an atom, so that state might gain up to some tenths of an eV by relaxing."]}, "run_times": {"this_property": ["Our DFT code, r²SCAN DFPT permittivity and Born charges with their ground state (8 atoms, 144 k-points, 9×9×9 k-mesh for the density and further k-points of its own for the field's response): 36 s on 16 vCPUs (AMD EPYC).", "Our DFT code, RPA@r²SCAN dielectric matrix at one q-point with its ground state (8 atoms, 4 k-points, 1,331 empty bands, 150 eV screening cutoff): 18 s on 16 vCPUs (AMD EPYC).", "Our DFT code, DD-RSH-CAM single point (8 atoms, 5×5×5 k-mesh): 50 s on 16 vCPUs (AMD EPYC).", "Our DFT code, DD-RSH-CAM's screened stand-in single point with band energies (8 atoms, 5×5×5 k-mesh, bands at 1 k-point): 72 s on 16 vCPUs (AMD EPYC).", "Our DFT code, r²SCAN single point (8 atoms, 75 k-points): 6 s on 4 vCPUs (AMD EPYC).", "Our DFT code, HSE06 single point with band energies (8 atoms, 5×5×5 k-mesh, bands at 1 k-point): 59 s on 16 vCPUs (AMD EPYC).", "Our DFT code, r²SCAN single point with band energies (8 atoms, 128 k-points, bands at 4 k-points): 8 s on 4 vCPUs (AMD EPYC).", "Our DFT code, r²SCAN DFPT Γ-point phonons, permittivity and Born charges with their ground state (8 atoms, 144 k-points, 9×9×9 k-mesh for the density and further k-points of its own for the field's response): 57 s on 16 vCPUs (AMD EPYC).", "pydefect, finite-size charge corrections, 8 runs: 2 to 3 s each on 4 vCPUs, summing to 19 s.", "Its runs, timed or not, include those on the perfect crystal, and the semilocal search for the defect's structures."]}}